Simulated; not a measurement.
{"formula": "C10H18MnN4O10", "space_group": "C2/m", "property": "band gap", "method": {"name": "HSE06, without phonons or spin–orbit coupling", "program": "dft", "known_error": "In our tests on eight chalcogenides of divalent manganese, HSE06 missed the measured gap by 0.3 eV on average, and was about 1 eV too narrow in the one oxide."}, "notes": ["The least direct gap is taken within one spin.", "Excitations within a partly filled d shell can absorb light far below this gap.", "Coordinates of k are in the reciprocal axes of the conventional cell.", "The remaining notes are on the crystal's structure and ground state.", "r²SCAN+U+rVV10 can choose the wrong magnetic order, or give one to a crystal that really has none."], "caution": "The crystal's structure or ground state is in some doubt; see the notes after the results.", "structure": {"cell": {"a": 18.991, "b": 6.489, "c": 6.176, "beta": 98.78}, "sites": [["N", "4i", 0.1081, 0, 0.8949], ["N", "4i", 0.1661, 0, 0.0465], ["H", "4i", 0.0638, 0, 0.57], ["H", "4i", 0.1808, 0, 0.432], ["H", "4i", 0.2742, 0, 0.1137], ["H", "4i", 0.3883, 0, 0.3748], ["H", "4i", 0.3959, 0, 0.1245], ["H", "8j", 0.0087, 0.3246, 0.7253], ["H", "8j", 0.0701, 0.3259, 0.2251], ["Mn", "2a", 0, 0, 0], ["C", "4i", 0.1133, 0, 0.6826], ["C", "4i", 0.1785, 0, 0.6064], ["C", "4i", 0.2296, 0, 0.9813], ["C", "4i", 0.2391, 0, 0.7611], ["C", "4i", 0.3119, 0, 0.6928], ["O", "4i", 0.3148, 0, 0.493], ["O", "4i", 0.3657, 0, 0.8438], ["O", "4i", 0.4237, 0, 0.2721], ["O", "8j", 0.0313, 0.234, 0.2519]], "relaxed_in": "r²SCAN+U+rVV10 (U = 1.7 eV on Mn)", "starting_structure": "a measured one from the Crystallography Open Database"}, "values": {"band_gap_eV": 2.7, "gap_type": "indirect, but nearly direct", "valence_top_at": "zone-boundary point k = (0.5, 0.5, −0.5)", "conduction_bottom_at": "zone-boundary point k = (0, 0, 0.5)", "least_direct_gap_eV": 2.72, "least_direct_gap_at": "zone-boundary point k = (0, 0, 0.5)", "sizes_of_the_largest_moments_within_atomic_spheres_μB": {"Mn": 4.3}}, "ground_state": {"method": "r²SCAN+U+rVV10", "program": "dft", "energy_above_hull_meV_per_atom": 186, "band_gap_eV": 1.52, "magnetic_order": "ferromagnetic", "kind_of_order_is_decided_in_this_method": false}, "notes_on_the_results": {"notes": ["Both edges belong to the majority spin.", "The remaining notes are on the crystal's structure and ground state.", "Its volume ends 6% smaller than in the measured structure from which it began. The calculation leaves out thermal and zero-point expansion.", "The magnetic order is undecided, since the lowest states are too close to rank with confidence.", "The gap depends on the order: in r²SCAN+U+rVV10 and on the same k-points, another state, with opposed spins and no net moment, has a gap that is 0.06 eV wider."]}, "run_times": {"this_property": ["HSE06 single point with band energies (43 atoms, 25 k-points, bands at 5 k-points, spin-polarised): 41 s on 16 vCPUs (AMD EPYC)."]}}